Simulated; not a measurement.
{"formula": "YSc2N3", "space_group": "P-3m1", "property": "electric field gradients and quadrupole couplings", "method": {"name": "r²SCAN", "program": "dft", "known_error": "In our tests on 74 crystals, 83 quadrupole couplings of various elements lay typically 10% from the measured ones, and within 25% four times in five, though small ones can be far off."}, "notes": ["The gradients are for atoms at rest. Vzz is the tensor's principal value of largest size. A coupling is the size of eQVzz/h, for the isotope's tabulated quadrupole moment Q (Stone, IAEA, INDC(NDS)-0833, 2021). A site's number counts its element's sites in the structure's order."], "caution": "The crystal's structure or ground state is in some doubt; see the notes after the results.", "values": {"sites": {"Y": {"Vzz_1e21_V_per_m2": -3.21, "asymmetry": 0.0}, "Sc": {"Vzz_1e21_V_per_m2": 0.48, "asymmetry": 0.0, "Vzz_axis": "along c", "isotope": "45Sc", "quadrupole_coupling_size_MHz": 2.57, "highest_NQR_line_MHz": 0.551}, "N1": {"Vzz_1e21_V_per_m2": -0.28, "asymmetry": 0.0, "isotope": "14N", "quadrupole_coupling_size_MHz": 0.136, "highest_NQR_line_MHz": 0.102}, "N2": {"Vzz_1e21_V_per_m2": 0.057, "asymmetry": 0.0, "isotope": "14N", "quadrupole_coupling_size_MHz": 0.028, "highest_NQR_line_MHz": 0.021}}}, "structure": {"cell": {"a": 3.278, "c": 8.029}, "sites": [["Y", "1a", 0, 0, 0], ["Sc", "2d", "1/3", "2/3", 0.3404], ["N", "1b", 0, 0, 0.5], ["N", "2d", "1/3", "2/3", 0.8198]], "relaxed_in": "r²SCAN", "starting_structure": "a calculated one from the Open Quantum Materials Database"}, "ground_state": {"method": "r²SCAN", "program": "dft", "energy_above_hull_meV_per_atom": 54, "magnetic_order": "none"}, "notes_on_the_results": {"notes": ["The remaining notes are on the crystal's structure and ground state.", "In r²SCAN, a gap as narrow as this crystal's is often half the real one, or less."]}, "run_times": {"this_property": ["r²SCAN single point with electric field gradients (6 atoms, 605 k-points): 4 s on 4 vCPUs (AMD EPYC)."]}}